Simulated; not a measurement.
{"material": "amorphous Ta₀.₇Hf₀.₃O₂.₃₅ on 4H-SiC", "family": "amorphous insulators on GaN and silicon carbide", "design": {"channel": "4H-SiC", "host": "Ta", "guest": "Hf", "share": 0.3, "nitrogen": 0}, "what": "one periodic stack of amorphous Ta₀.₇Hf₀.₃O₂.₃₅ and 4H-SiC(0001), with two interfaces", "formula": "Hf8Ta18C120H24O73Si120", "method": "Quenched from the melt with the learned potential PET-MAD, and partly relaxed in r²SCAN with the channel's inner planes held. The barriers use this stack's line-up, HSE06 edges for the channel, and dielectric-dependent PBE0 edges for the vibrating glass. The channel is two mirrored halves, whose backs are capped with hydrogen and face each other across a gap.", "check_against_measurements": {"summary": "Barriers for holes were compared with 18 photoemission values from three groups, mostly of simple oxides on GaN. A change of insulator within one group's values was 0.63 eV off, against 1.03 eV for predicting no change, but among the metal oxides alone it was hardly better than predicting no change. Barriers for electrons failed the same check (1.6 eV off, no better than no change), and oxynitrides, the interface's own dipole and the other properties are unchecked.", "properties": {"barrier for holes": {"bar": "missed, with an error in a change of 0.63 eV, where 0.5 was allowed and predicting no change gives 1.03", "least_change_taken_as_resolved": "0.65 eV"}}, "failed": {"barrier for electrons": "an error in a change of 1.63 eV, against a bar of 0.50 and 1.60 for predicting no change"}}, "known_limit": "Against 12 measured cases on GaN and SiC, ten of this method's conduction edges were within about 0.8 eV, as often high as low. MgO's was about 3 eV too low, and that of an oxide of Al and Ti 1.5 eV too high. So a change in the barrier for electrons between insulators was no better than predicting none.", "caveats": ["By our own rule, a cell is partly crystallised if its cations' strongest Bragg peak is over half a perfect crystal's. Glassy ones have 0.15 to 0.4 of it, and some lie between.", "The hybrid's gaps of these glasses can miss those of real films by about 2 eV either way. Silica's is 9.9 eV against a measured 8.9 (Afanas'ev and Stesmans, 2000), and MgO's barriers on GaN are 2.3 eV for holes and 0.1 for electrons, against a measured 1.2 and 2.8 (Supardan and colleagues, 2019)."], "quench_ps": 13.8, "partly_crystallised": false, "strongest_bragg_peak_of_the_cations": 0.313, "barriers_ev": {"electrons": 0.609, "holes": 1.999}, "r2scan_gap_at_one_k_point_ev": 2.655, "largest_force_left_ev_angstrom": 0.103, "structure_from_learned_potential": {"lattice_angstrom": [[9.228, 5.328, 0.0], [-9.228, 5.328, 0.0], [0.0, 0.0, 43.747]], "sites_fractional": [["Si", 0.9968, 0.501, 0.6276], ["Si", 0.1613, 0.8329, 0.6277], ["Si", 0.9984, 0.0046, 0.6259], ["Si", 0.1685, 0.3351, 0.6263], ["Si", 0.3296, 0.6645, 0.626], ["Si", 0.3269, 0.164, 0.6264], ["Si", 0.5007, 0.5032, 0.6267], ["Si", 0.6698, 0.8357, 0.6271], ["Si", 0.4953, 0.9984, 0.6257], ["Si", 0.6655, 0.3334, 0.6266], ["Si", 0.8326, 0.6686, 0.6258], ["Si", 0.8265, 0.1646, 0.6258], ["C", 0.1636, 0.6672, 0.6128], ["C", 0.3282, 0.9977, 0.6124], ["C", 0.1646, 0.1683, 0.6112], ["C", 0.3334, 0.5007, 0.6116], ["C", 0.4993, 0.8322, 0.6131], ["C", 0.4973, 0.3332, 0.6133], ["C", 0.6664, 0.6681, 0.612], ["C", 0.8318, 0.0016, 0.6114], ["C", 0.6624, 0.1662, 0.6112], ["C", 0.8321, 0.5008, 0.6122], ["C", 0.9986, 0.8363, 0.6123], ["C", 0.9982, 0.3342, 0.6138], ["Si", 0.1659, 0.6668, 0.5692], ["Si", 0.332, 0.9993, 0.5691], ["Si", 0.1663, 0.167, 0.5686], ["Si", 0.3335, 0.5, 0.5688], ["Si", 0.5001, 0.833, 0.5693], ["Si", 0.4994, 0.3333, 0.5694], ["Si", 0.6665, 0.667, 0.5689], ["Si", 0.833, 0.0001, 0.5687], ["Si", 0.6659, 0.1666, 0.5686], ["Si", 0.8332, 0.5, 0.569], ["Si", 0.0, 0.8341, 0.569], ["Si", 0.9997, 0.3337, 0.5695], ["C", 0.1667, 0.5, 0.5546], ["C", 0.3333, 0.8333, 0.5546], ["C", 0.1667, 1.0, 0.5546], ["C", 0.3333, 0.3333, 0.5546], ["C", 0.5, 0.6667, 0.5546], ["C", 0.5, 0.1667, 0.5546], ["C", 0.6667, 0.5, 0.5546], ["C", 0.8333, 0.8333, 0.5546], ["C", 0.6667, 1.0, 0.5546], ["C", 0.8333, 0.3333, 0.5546], ["C", 0.0, 0.6667, 0.5546], ["C", 0.0, 0.1667, 0.5546], ["Si", 0.1667, 0.5, 0.5113], ["Si", 0.3333, 0.8333, 0.5113], ["Si", 0.1667, 1.0, 0.5113], ["Si", 0.3333, 0.3333, 0.5113], ["Si", 0.5, 0.6667, 0.5113], ["Si", 0.5, 0.1667, 0.5113], ["Si", 0.6667, 0.5, 0.5113], ["Si", 0.8333, 0.8333, 0.5113], ["Si", 0.6667, 1.0, 0.5113], ["Si", 0.8333, 0.3333, 0.5113], ["Si", 0.0, 0.6667, 0.5113], ["Si", 0.0, 0.1667, 0.5113], ["C", 0.1667, 0.6667, 0.4969], ["C", 0.3333, 0.0, 0.4969], ["C", 0.1667, 0.1667, 0.4969], ["C", 0.3333, 0.5, 0.4969], ["C", 0.5, 0.8333, 0.4969], ["C", 0.5, 0.3333, 0.4969], ["C", 0.6667, 0.6667, 0.4969], ["C", 0.8333, 0.0, 0.4969], ["C", 0.6667, 0.1667, 0.4969], ["C", 0.8333, 0.5, 0.4969], ["C", 0.0, 0.8333, 0.4969], ["C", 0.0, 0.3333, 0.4969], ["Si", 0.1667, 0.6667, 0.4538], ["Si", 0.3333, 0.0, 0.4538], ["Si", 0.1667, 0.1667, 0.4538], ["Si", 0.3333, 0.5, 0.4538], ["Si", 0.5, 0.8333, 0.4538], ["Si", 0.5, 0.3333, 0.4538], ["Si", 0.6667, 0.6667, 0.4538], ["Si", 0.8333, 0.0, 0.4538], ["Si", 0.6667, 0.1667, 0.4538], ["Si", 0.8333, 0.5, 0.4538], ["Si", 0.0, 0.8333, 0.4538], ["Si", 0.0, 0.3333, 0.4538], ["C", 1.0, 0.5, 0.4395], ["C", 0.1667, 0.8333, 0.4395], ["C", 0.0, 0.0, 0.4395], ["C", 0.1667, 0.3333, 0.4395], ["C", 0.3333, 0.6667, 0.4395], ["C", 0.3333, 0.1667, 0.4395], ["C", 0.5, 0.5, 0.4395], ["C", 0.6667, 0.8333, 0.4395], ["C", 0.5, 1.0, 0.4395], ["C", 0.6667, 0.3333, 0.4395], ["C", 0.8333, 0.6667, 0.4395], ["C", 0.8333, 0.1667, 0.4395], ["Si", 1.0, 0.5, 0.3962], ["Si", 0.1667, 0.8333, 0.3962], ["Si", 0.0, 0.0, 0.3962], ["Si", 0.1667, 0.3333, 0.3962], ["Si", 0.3333, 0.6667, 0.3962], ["Si", 0.3333, 0.1667, 0.3962], ["Si", 0.5, 0.5, 0.3962], ["Si", 0.6667, 0.8333, 0.3962], ["Si", 0.5, 1.0, 0.3962], ["Si", 0.6667, 0.3333, 0.3962], ["Si", 0.8333, 0.6667, 0.3962], ["Si", 0.8333, 0.1667, 0.3962], ["C", 0.1667, 0.6667, 0.3818], ["C", 0.3333, 0.0, 0.3818], ["C", 0.1667, 0.1667, 0.3818], ["C", 0.3333, 0.5, 0.3818], ["C", 0.5, 0.8333, 0.3818], ["C", 0.5, 0.3333, 0.3818], ["C", 0.6667, 0.6667, 0.3818], ["C", 0.8333, 0.0, 0.3818], ["C", 0.6667, 0.1667, 0.3818], ["C", 0.8333, 0.5, 0.3818], ["C", 0.0, 0.8333, 0.3818], ["C", 0.0, 0.3333, 0.3818], ["H", 0.1667, 0.6667, 0.3573], ["H", 0.3333, 0.0, 0.3573], ["H", 0.1667, 0.1667, 0.3573], ["H", 0.3333, 0.5, 0.3573], ["H", 0.5, 0.8333, 0.3573], ["H", 0.5, 0.3333, 0.3573], ["H", 0.6667, 0.6667, 0.3573], ["H", 0.8333, 0.0, 0.3573], ["H", 0.6667, 0.1667, 0.3573], ["H", 0.8333, 0.5, 0.3573], ["H", 0.0, 0.8333, 0.3573], ["H", 0.0, 0.3333, 0.3573], ["Si", 0.0029, 0.5029, 0.0003], ["Si", 0.1719, 0.8363, 0.9998], ["Si", 0.0006, 0.0031, 0.9989], ["Si", 0.1659, 0.3384, 0.9991], ["Si", 0.3429, 0.674, 0.9984], ["Si", 0.3371, 0.1731, 0.9997], ["Si", 0.5038, 0.5076, 0.0005], ["Si", 0.6703, 0.8389, 0.0017], ["Si", 0.504, 0.0048, 0.0001], ["Si", 0.6658, 0.3392, 0.999], ["Si", 0.8383, 0.6697, 0.0], ["Si", 0.8347, 0.1711, 0.0003], ["C", 0.1719, 0.6695, 0.0135], ["C", 0.3353, 0.0046, 0.0138], ["C", 0.1678, 0.1699, 0.013], ["C", 0.3361, 0.5049, 0.0135], ["C", 0.5032, 0.8382, 0.0152], ["C", 0.5011, 0.3392, 0.0146], ["C", 0.6715, 0.6705, 0.0144], ["C", 0.837, 0.0049, 0.0146], ["C", 0.6679, 0.1726, 0.0138], ["C", 0.8354, 0.5023, 0.014], ["C", 0.0043, 0.8374, 0.0136], ["C", 0.0008, 0.3372, 0.0151], ["Si", 0.1679, 0.667, 0.0572], ["Si", 0.3334, 0.0007, 0.0573], ["Si", 0.1667, 0.1671, 0.0569], ["Si", 0.3337, 0.5009, 0.0571], ["Si", 0.5001, 0.834, 0.0577], ["Si", 0.5001, 0.3343, 0.0576], ["Si", 0.6674, 0.6668, 0.0577], ["Si", 0.8343, 0.0011, 0.0576], ["Si", 0.6669, 0.168, 0.0572], ["Si", 0.8335, 0.4999, 0.0574], ["Si", 0.0008, 0.8342, 0.0572], ["Si", 0.0001, 0.3342, 0.0577], ["C", 0.1667, 0.5, 0.0718], ["C", 0.3333, 0.8333, 0.0718], ["C", 0.1667, 1.0, 0.0718], ["C", 0.3333, 0.3333, 0.0718], ["C", 0.5, 0.6667, 0.0718], ["C", 0.5, 0.1667, 0.0718], ["C", 0.6667, 0.5, 0.0718], ["C", 0.8333, 0.8333, 0.0718], ["C", 0.6667, 1.0, 0.0718], ["C", 0.8333, 0.3333, 0.0718], ["C", 0.0, 0.6667, 0.0718], ["C", 0.0, 0.1667, 0.0718], ["Si", 0.1667, 0.5, 0.1151], ["Si", 0.3333, 0.8333, 0.1151], ["Si", 0.1667, 1.0, 0.1151], ["Si", 0.3333, 0.3333, 0.1151], ["Si", 0.5, 0.6667, 0.1151], ["Si", 0.5, 0.1667, 0.1151], ["Si", 0.6667, 0.5, 0.1151], ["Si", 0.8333, 0.8333, 0.1151], ["Si", 0.6667, 1.0, 0.1151], ["Si", 0.8333, 0.3333, 0.1151], ["Si", 0.0, 0.6667, 0.1151], ["Si", 0.0, 0.1667, 0.1151], ["C", 0.1667, 0.6667, 0.1295], ["C", 0.3333, 0.0, 0.1295], ["C", 0.1667, 0.1667, 0.1295], ["C", 0.3333, 0.5, 0.1295], ["C", 0.5, 0.8333, 0.1295], ["C", 0.5, 0.3333, 0.1295], ["C", 0.6667, 0.6667, 0.1295], ["C", 0.8333, 0.0, 0.1295], ["C", 0.6667, 0.1667, 0.1295], ["C", 0.8333, 0.5, 0.1295], ["C", 0.0, 0.8333, 0.1295], ["C", 0.0, 0.3333, 0.1295], ["Si", 0.1667, 0.6667, 0.1727], ["Si", 0.3333, 0.0, 0.1727], ["Si", 0.1667, 0.1667, 0.1727], ["Si", 0.3333, 0.5, 0.1727], ["Si", 0.5, 0.8333, 0.1727], ["Si", 0.5, 0.3333, 0.1727], ["Si", 0.6667, 0.6667, 0.1727], ["Si", 0.8333, 0.0, 0.1727], ["Si", 0.6667, 0.1667, 0.1727], ["Si", 0.8333, 0.5, 0.1727], ["Si", 0.0, 0.8333, 0.1727], ["Si", 0.0, 0.3333, 0.1727], ["C", 1.0, 0.5, 0.1869], ["C", 0.1667, 0.8333, 0.1869], ["C", 0.0, 0.0, 0.1869], ["C", 0.1667, 0.3333, 0.1869], ["C", 0.3333, 0.6667, 0.1869], ["C", 0.3333, 0.1667, 0.1869], ["C", 0.5, 0.5, 0.1869], ["C", 0.6667, 0.8333, 0.1869], ["C", 0.5, 1.0, 0.1869], ["C", 0.6667, 0.3333, 0.1869], ["C", 0.8333, 0.6667, 0.1869], ["C", 0.8333, 0.1667, 0.1869], ["Si", 1.0, 0.5, 0.2302], ["Si", 0.1667, 0.8333, 0.2302], ["Si", 0.0, 0.0, 0.2302], ["Si", 0.1667, 0.3333, 0.2302], ["Si", 0.3333, 0.6667, 0.2302], ["Si", 0.3333, 0.1667, 0.2302], ["Si", 0.5, 0.5, 0.2302], ["Si", 0.6667, 0.8333, 0.2302], ["Si", 0.5, 1.0, 0.2302], ["Si", 0.6667, 0.3333, 0.2302], ["Si", 0.8333, 0.6667, 0.2302], ["Si", 0.8333, 0.1667, 0.2302], ["C", 0.1667, 0.6667, 0.2446], ["C", 0.3333, 0.0, 0.2446], ["C", 0.1667, 0.1667, 0.2446], ["C", 0.3333, 0.5, 0.2446], ["C", 0.5, 0.8333, 0.2446], ["C", 0.5, 0.3333, 0.2446], ["C", 0.6667, 0.6667, 0.2446], ["C", 0.8333, 0.0, 0.2446], ["C", 0.6667, 0.1667, 0.2446], ["C", 0.8333, 0.5, 0.2446], ["C", 0.0, 0.8333, 0.2446], ["C", 0.0, 0.3333, 0.2446], ["H", 0.1667, 0.6667, 0.2691], ["H", 0.3333, 0.0, 0.2691], ["H", 0.1667, 0.1667, 0.2691], ["H", 0.3333, 0.5, 0.2691], ["H", 0.5, 0.8333, 0.2691], ["H", 0.5, 0.3333, 0.2691], ["H", 0.6667, 0.6667, 0.2691], ["H", 0.8333, 0.0, 0.2691], ["H", 0.6667, 0.1667, 0.2691], ["H", 0.8333, 0.5, 0.2691], ["H", 0.0, 0.8333, 0.2691], ["H", 0.0, 0.3333, 0.2691], ["Ta", 0.2499, 0.6234, 0.8773], ["O", 0.0583, 0.277, 0.8465], ["O", 0.2329, 0.4579, 0.8016], ["O", 0.3434, 0.7347, 0.8381], ["O", 0.6963, 0.8448, 0.6643], ["O", 0.5896, 0.5007, 0.7312], ["O", 0.8274, 0.5554, 0.7853], ["O", 0.6076, 0.7348, 0.8499], ["O", 0.5074, 0.6736, 0.7099], ["O", 0.8447, 0.2646, 0.8998], ["Ta", 0.9553, 0.9711, 0.9183], ["Ta", 0.3343, 0.8945, 0.8107], ["O", 0.6055, 0.5708, 0.904], ["O", 0.5163, 0.9866, 0.8024], ["O", 0.4428, 0.6662, 0.7787], ["Ta", 0.8226, 0.0157, 0.6954], ["O", 0.0018, 0.1681, 0.7091], ["Ta", 0.3487, 0.5275, 0.6923], ["O", 0.0009, 0.0253, 0.6635], ["O", 0.5678, 0.5045, 0.8259], ["O", 0.7547, 0.4861, 0.8542], ["O", 0.0817, 0.043, 0.8779], ["O", 0.7611, 0.8644, 0.9105], ["Ta", 0.0062, 0.6614, 0.6922], ["O", 0.044, 0.0108, 0.8145], ["Ta", 0.683, 0.6204, 0.8635], ["O", 0.5676, 0.2084, 0.8422], ["O", 0.071, 0.7665, 0.8151], ["O", 0.6987, 0.0604, 0.7163], ["O", 0.0137, 0.1849, 0.7814], ["O", 0.6457, 0.3535, 0.962], ["Ta", 0.0631, 0.9064, 0.8444], ["O", 0.9918, 0.9951, 0.961], ["Ta", 0.4292, 0.1529, 0.8713], ["O", 0.3257, 0.3304, 0.914], ["Hf", 0.6138, 0.1535, 0.6901], ["O", 0.2737, 0.9667, 0.8482], ["O", 0.8095, 0.8593, 0.7169], ["O", 0.1523, 0.4428, 0.9016], ["O", 0.6709, 0.3266, 0.6636], ["O", 0.138, 0.817, 0.6654], ["Ta", 0.0218, 0.3245, 0.8067], ["O", 0.8388, 0.1784, 0.9634], ["O", 0.3246, 0.245, 0.8589], ["O", 0.0068, 0.854, 0.7636], ["O", 0.8774, 0.7698, 0.859], ["Hf", 0.4415, 0.6043, 0.8224], ["O", 0.2735, 0.0218, 0.7876], ["Ta", 0.1405, 0.0714, 0.7727], ["O", 0.0969, 0.6726, 0.7296], ["O", 0.1501, 0.3442, 0.9629], ["O", 0.1739, 0.7011, 0.9099], ["O", 0.8458, 0.3282, 0.8215], ["Ta", 0.4645, 0.3159, 0.743], ["Hf", 0.8786, 0.4037, 0.8687], ["Ta", 0.1887, 0.2853, 0.881], ["O", 0.0754, 0.5567, 0.8562], ["O", 0.1667, 0.0612, 0.7274], ["O", 0.5502, 0.2917, 0.9016], ["O", 0.4352, 0.7534, 0.9044], ["O", 0.2982, 0.1485, 0.6632], ["Hf", 0.9839, 0.3221, 0.9351], ["O", 0.2272, 0.5104, 0.7266], ["O", 0.3552, 0.1926, 0.9619], ["O", 0.0434, 0.4895, 0.7788], ["O", 0.8371, 0.6701, 0.6633], ["Hf", 0.6928, 0.6626, 0.699], ["O", 0.0149, 0.8327, 0.9138], ["Hf", 0.3579, 0.8624, 0.933], ["Hf", 0.6828, 0.3865, 0.8116], ["O", 0.1895, 0.3413, 0.6637], ["O", 0.2938, 0.2662, 0.768], ["Ta", 0.9941, 0.6658, 0.934], ["O", 0.8867, 0.5303, 0.906], ["O", 0.5114, 0.5204, 0.9613], ["O", 0.3245, 0.4971, 0.8615], ["O", 0.488, 0.9987, 0.6629], ["Hf", 0.5625, 0.7074, 0.9313], ["Ta", 0.2487, 0.5846, 0.766], ["O", 0.6694, 0.8336, 0.965], ["O", 0.8016, 0.1479, 0.6629], ["Ta", 0.1694, 0.1643, 0.6927], ["O", 0.2466, 0.7597, 0.7758], ["O", 0.8499, 0.6246, 0.7167], ["O", 0.3703, 0.6929, 0.9609], ["O", 0.3165, 0.6428, 0.6632], ["O", 0.4905, 0.1892, 0.7178], ["O", 0.496, 0.9988, 0.9632], ["O", 0.5592, 0.2939, 0.7766], ["Ta", 0.0116, 0.689, 0.7728], ["O", 0.0011, 0.5063, 0.9616], ["O", 0.5094, 0.5232, 0.6644], ["O", 0.9917, 0.5121, 0.6658], ["O", 0.178, 0.8234, 0.9617], ["O", 0.8562, 0.6683, 0.9626], ["O", 0.3277, 0.3397, 0.7095], ["Ta", 0.4887, 0.348, 0.9365], ["O", 0.0295, 0.1771, 0.9125], ["O", 0.3915, 0.0069, 0.9014]]}, "structure_after_r2scan": {"lattice_angstrom": [[9.228, 5.328, 0.0], [-9.228, 5.328, 0.0], [0.0, 0.0, 43.747]], "sites_fractional": [["Si", 0.9973, 0.4979, 0.6273], ["Si", 0.1629, 0.8306, 0.6274], ["Si", 0.9985, 0.0015, 0.6259], ["Si", 0.1691, 0.3323, 0.6264], ["Si", 0.3311, 0.6622, 0.6264], ["Si", 0.3273, 0.1612, 0.6262], ["Si", 0.5016, 0.5002, 0.6267], ["Si", 0.6703, 0.8331, 0.6272], ["Si", 0.4957, 0.9956, 0.6256], ["Si", 0.6655, 0.33, 0.6269], ["Si", 0.8327, 0.6647, 0.6266], ["Si", 0.827, 0.1617, 0.626], ["C", 0.1647, 0.6648, 0.613], ["C", 0.329, 0.9956, 0.6123], ["C", 0.1648, 0.1656, 0.6112], ["C", 0.3341, 0.4985, 0.6118], ["C", 0.4998, 0.8299, 0.6131], ["C", 0.4978, 0.3307, 0.6134], ["C", 0.6675, 0.6656, 0.6124], ["C", 0.8323, 0.9991, 0.6115], ["C", 0.6631, 0.1638, 0.6114], ["C", 0.8321, 0.498, 0.6125], ["C", 0.9985, 0.833, 0.6128], ["C", 0.9987, 0.3315, 0.6139], ["Si", 0.1662, 0.6664, 0.5693], ["Si", 0.3321, 0.9989, 0.569], ["Si", 0.1662, 0.1666, 0.5686], ["Si", 0.3337, 0.4996, 0.5689], ["Si", 0.5003, 0.8325, 0.5693], ["Si", 0.4994, 0.3328, 0.5695], ["Si", 0.6669, 0.6666, 0.5691], ["Si", 0.833, 0.9997, 0.5687], ["Si", 0.6659, 0.1662, 0.5687], ["Si", 0.8331, 0.4995, 0.5691], ["Si", 0.9998, 0.8334, 0.5692], ["Si", 0.9998, 0.3331, 0.5695], ["C", 0.1667, 0.5, 0.5546], ["C", 0.3333, 0.8333, 0.5546], ["C", 0.1667, 1.0, 0.5546], ["C", 0.3333, 0.3333, 0.5546], ["C", 0.5, 0.6667, 0.5546], ["C", 0.5, 0.1667, 0.5546], ["C", 0.6667, 0.5, 0.5546], ["C", 0.8333, 0.8333, 0.5546], ["C", 0.6667, 1.0, 0.5546], ["C", 0.8333, 0.3333, 0.5546], ["C", 0.0, 0.6667, 0.5546], ["C", 0.0, 0.1667, 0.5546], ["Si", 0.1667, 0.5, 0.5113], ["Si", 0.3333, 0.8333, 0.5113], ["Si", 0.1667, 1.0, 0.5113], ["Si", 0.3333, 0.3333, 0.5113], ["Si", 0.5, 0.6667, 0.5113], ["Si", 0.5, 0.1667, 0.5113], ["Si", 0.6667, 0.5, 0.5113], ["Si", 0.8333, 0.8333, 0.5113], ["Si", 0.6667, 1.0, 0.5113], ["Si", 0.8333, 0.3333, 0.5113], ["Si", 0.0, 0.6667, 0.5113], ["Si", 0.0, 0.1667, 0.5113], ["C", 0.1667, 0.6667, 0.4969], ["C", 0.3333, 0.0, 0.4969], ["C", 0.1667, 0.1667, 0.4969], ["C", 0.3333, 0.5, 0.4969], ["C", 0.5, 0.8333, 0.4969], ["C", 0.5, 0.3333, 0.4969], ["C", 0.6667, 0.6667, 0.4969], ["C", 0.8333, 0.0, 0.4969], ["C", 0.6667, 0.1667, 0.4969], ["C", 0.8333, 0.5, 0.4969], ["C", 0.0, 0.8333, 0.4969], ["C", 0.0, 0.3333, 0.4969], ["Si", 0.1667, 0.6667, 0.4538], ["Si", 0.3333, 0.0, 0.4538], ["Si", 0.1667, 0.1667, 0.4538], ["Si", 0.3333, 0.5, 0.4538], ["Si", 0.5, 0.8333, 0.4538], ["Si", 0.5, 0.3333, 0.4538], ["Si", 0.6667, 0.6667, 0.4538], ["Si", 0.8333, 0.0, 0.4538], ["Si", 0.6667, 0.1667, 0.4538], ["Si", 0.8333, 0.5, 0.4538], ["Si", 0.0, 0.8333, 0.4538], ["Si", 0.0, 0.3333, 0.4538], ["C", 1.0, 0.5, 0.4395], ["C", 0.1667, 0.8333, 0.4395], ["C", 0.0, 0.0, 0.4395], ["C", 0.1667, 0.3333, 0.4395], ["C", 0.3333, 0.6667, 0.4395], ["C", 0.3333, 0.1667, 0.4395], ["C", 0.5, 0.5, 0.4395], ["C", 0.6667, 0.8333, 0.4395], ["C", 0.5, 1.0, 0.4395], ["C", 0.6667, 0.3333, 0.4395], ["C", 0.8333, 0.6667, 0.4395], ["C", 0.8333, 0.1667, 0.4395], ["Si", 1.0, 0.5, 0.3962], ["Si", 0.1667, 0.8333, 0.3962], ["Si", 0.0, 0.0, 0.3962], ["Si", 0.1667, 0.3333, 0.3962], ["Si", 0.3333, 0.6667, 0.3962], ["Si", 0.3333, 0.1667, 0.3962], ["Si", 0.5, 0.5, 0.3962], ["Si", 0.6667, 0.8333, 0.3962], ["Si", 0.5, 1.0, 0.3962], ["Si", 0.6667, 0.3333, 0.3962], ["Si", 0.8333, 0.6667, 0.3962], ["Si", 0.8333, 0.1667, 0.3962], ["C", 0.1667, 0.6667, 0.3818], ["C", 0.3333, 0.0, 0.3818], ["C", 0.1667, 0.1667, 0.3818], ["C", 0.3333, 0.5, 0.3818], ["C", 0.5, 0.8333, 0.3818], ["C", 0.5, 0.3333, 0.3818], ["C", 0.6667, 0.6667, 0.3818], ["C", 0.8333, 0.0, 0.3818], ["C", 0.6667, 0.1667, 0.3818], ["C", 0.8333, 0.5, 0.3818], ["C", 0.0, 0.8333, 0.3818], ["C", 0.0, 0.3333, 0.3818], ["H", 0.1667, 0.6667, 0.3573], ["H", 0.3333, 0.0, 0.3573], ["H", 0.1667, 0.1667, 0.3573], ["H", 0.3333, 0.5, 0.3573], ["H", 0.5, 0.8333, 0.3573], ["H", 0.5, 0.3333, 0.3573], ["H", 0.6667, 0.6667, 0.3573], ["H", 0.8333, 0.0, 0.3573], ["H", 0.6667, 0.1667, 0.3573], ["H", 0.8333, 0.5, 0.3573], ["H", 0.0, 0.8333, 0.3573], ["H", 0.0, 0.3333, 0.3573], ["Si", 0.0009, 0.5001, 0.0002], ["Si", 0.17, 0.8336, 0.9998], ["Si", 0.999, 0.0, 0.9988], ["Si", 0.165, 0.3356, 0.9992], ["Si", 0.3411, 0.6709, 0.9989], ["Si", 0.3354, 0.1702, 0.9997], ["Si", 0.5017, 0.5039, 0.0006], ["Si", 0.6684, 0.8359, 0.0016], ["Si", 0.5018, 0.0015, 1.0], ["Si", 0.664, 0.3364, 0.9989], ["Si", 0.8369, 0.6675, 0.0001], ["Si", 0.8332, 0.1678, 0.0004], ["C", 0.1701, 0.6669, 0.0135], ["C", 0.334, 0.0022, 0.0137], ["C", 0.1665, 0.1674, 0.0129], ["C", 0.3347, 0.502, 0.0136], ["C", 0.5022, 0.8361, 0.0152], ["C", 0.4997, 0.3364, 0.0146], ["C", 0.6699, 0.6679, 0.0143], ["C", 0.8355, 0.0019, 0.0144], ["C", 0.6664, 0.1699, 0.0135], ["C", 0.8338, 0.4999, 0.0139], ["C", 0.003, 0.8353, 0.0136], ["C", 0.9997, 0.3349, 0.0149], ["Si", 0.1675, 0.6664, 0.0571], ["Si", 0.3331, 0.0003, 0.0572], ["Si", 0.1663, 0.1665, 0.0568], ["Si", 0.3334, 0.5004, 0.0572], ["Si", 0.5001, 0.8337, 0.0577], ["Si", 0.4998, 0.3339, 0.0576], ["Si", 0.6672, 0.6664, 0.0576], ["Si", 0.834, 0.0005, 0.0575], ["Si", 0.6665, 0.1674, 0.0571], ["Si", 0.8331, 0.4993, 0.0573], ["Si", 0.0007, 0.8339, 0.0572], ["Si", 0.9998, 0.3338, 0.0576], ["C", 0.1667, 0.5, 0.0718], ["C", 0.3333, 0.8333, 0.0718], ["C", 0.1667, 1.0, 0.0718], ["C", 0.3333, 0.3333, 0.0718], ["C", 0.5, 0.6667, 0.0718], ["C", 0.5, 0.1667, 0.0718], ["C", 0.6667, 0.5, 0.0718], ["C", 0.8333, 0.8333, 0.0718], ["C", 0.6667, 1.0, 0.0718], ["C", 0.8333, 0.3333, 0.0718], ["C", 0.0, 0.6667, 0.0718], ["C", 0.0, 0.1667, 0.0718], ["Si", 0.1667, 0.5, 0.1151], ["Si", 0.3333, 0.8333, 0.1151], ["Si", 0.1667, 1.0, 0.1151], ["Si", 0.3333, 0.3333, 0.1151], ["Si", 0.5, 0.6667, 0.1151], ["Si", 0.5, 0.1667, 0.1151], ["Si", 0.6667, 0.5, 0.1151], ["Si", 0.8333, 0.8333, 0.1151], ["Si", 0.6667, 1.0, 0.1151], ["Si", 0.8333, 0.3333, 0.1151], ["Si", 0.0, 0.6667, 0.1151], ["Si", 0.0, 0.1667, 0.1151], ["C", 0.1667, 0.6667, 0.1295], ["C", 0.3333, 0.0, 0.1295], ["C", 0.1667, 0.1667, 0.1295], ["C", 0.3333, 0.5, 0.1295], ["C", 0.5, 0.8333, 0.1295], ["C", 0.5, 0.3333, 0.1295], ["C", 0.6667, 0.6667, 0.1295], ["C", 0.8333, 0.0, 0.1295], ["C", 0.6667, 0.1667, 0.1295], ["C", 0.8333, 0.5, 0.1295], ["C", 0.0, 0.8333, 0.1295], ["C", 0.0, 0.3333, 0.1295], ["Si", 0.1667, 0.6667, 0.1727], ["Si", 0.3333, 0.0, 0.1727], ["Si", 0.1667, 0.1667, 0.1727], ["Si", 0.3333, 0.5, 0.1727], ["Si", 0.5, 0.8333, 0.1727], ["Si", 0.5, 0.3333, 0.1727], ["Si", 0.6667, 0.6667, 0.1727], ["Si", 0.8333, 0.0, 0.1727], ["Si", 0.6667, 0.1667, 0.1727], ["Si", 0.8333, 0.5, 0.1727], ["Si", 0.0, 0.8333, 0.1727], ["Si", 0.0, 0.3333, 0.1727], ["C", 1.0, 0.5, 0.1869], ["C", 0.1667, 0.8333, 0.1869], ["C", 0.0, 0.0, 0.1869], ["C", 0.1667, 0.3333, 0.1869], ["C", 0.3333, 0.6667, 0.1869], ["C", 0.3333, 0.1667, 0.1869], ["C", 0.5, 0.5, 0.1869], ["C", 0.6667, 0.8333, 0.1869], ["C", 0.5, 1.0, 0.1869], ["C", 0.6667, 0.3333, 0.1869], ["C", 0.8333, 0.6667, 0.1869], ["C", 0.8333, 0.1667, 0.1869], ["Si", 1.0, 0.5, 0.2302], ["Si", 0.1667, 0.8333, 0.2302], ["Si", 0.0, 0.0, 0.2302], ["Si", 0.1667, 0.3333, 0.2302], ["Si", 0.3333, 0.6667, 0.2302], ["Si", 0.3333, 0.1667, 0.2302], ["Si", 0.5, 0.5, 0.2302], ["Si", 0.6667, 0.8333, 0.2302], ["Si", 0.5, 1.0, 0.2302], ["Si", 0.6667, 0.3333, 0.2302], ["Si", 0.8333, 0.6667, 0.2302], ["Si", 0.8333, 0.1667, 0.2302], ["C", 0.1667, 0.6667, 0.2446], ["C", 0.3333, 0.0, 0.2446], ["C", 0.1667, 0.1667, 0.2446], ["C", 0.3333, 0.5, 0.2446], ["C", 0.5, 0.8333, 0.2446], ["C", 0.5, 0.3333, 0.2446], ["C", 0.6667, 0.6667, 0.2446], ["C", 0.8333, 0.0, 0.2446], ["C", 0.6667, 0.1667, 0.2446], ["C", 0.8333, 0.5, 0.2446], ["C", 0.0, 0.8333, 0.2446], ["C", 0.0, 0.3333, 0.2446], ["H", 0.1667, 0.6667, 0.2691], ["H", 0.3333, 0.0, 0.2691], ["H", 0.1667, 0.1667, 0.2691], ["H", 0.3333, 0.5, 0.2691], ["H", 0.5, 0.8333, 0.2691], ["H", 0.5, 0.3333, 0.2691], ["H", 0.6667, 0.6667, 0.2691], ["H", 0.8333, 0.0, 0.2691], ["H", 0.6667, 0.1667, 0.2691], ["H", 0.8333, 0.5, 0.2691], ["H", 0.0, 0.8333, 0.2691], ["H", 0.0, 0.3333, 0.2691], ["Ta", 0.244, 0.6092, 0.8779], ["O", 0.052, 0.2653, 0.8453], ["O", 0.2165, 0.4498, 0.8002], ["O", 0.3274, 0.7188, 0.8381], ["O", 0.6961, 0.8399, 0.6644], ["O", 0.5972, 0.4798, 0.7303], ["O", 0.8135, 0.545, 0.7845], ["O", 0.5902, 0.7219, 0.8487], ["O", 0.5095, 0.6564, 0.7117], ["O", 0.8443, 0.2647, 0.9006], ["Ta", 0.9505, 0.9617, 0.9182], ["Ta", 0.3159, 0.8762, 0.8108], ["O", 0.5903, 0.5564, 0.9038], ["O", 0.4968, 0.9635, 0.8019], ["O", 0.4208, 0.6576, 0.7772], ["Ta", 0.822, 0.0068, 0.6952], ["O", 0.0022, 0.1582, 0.7095], ["Ta", 0.3502, 0.5197, 0.6919], ["O", 1.0, 0.0183, 0.6636], ["O", 0.5562, 0.4953, 0.8244], ["O", 0.7366, 0.4732, 0.8542], ["O", 0.0711, 0.034, 0.8771], ["O", 0.7562, 0.8491, 0.9105], ["Ta", 0.0127, 0.658, 0.6915], ["O", 0.0341, 0.0003, 0.8144], ["Ta", 0.6667, 0.6096, 0.8629], ["O", 0.5594, 0.1932, 0.8417], ["O", 0.0481, 0.7519, 0.8138], ["O", 0.6987, 0.0513, 0.7163], ["O", 0.007, 0.1726, 0.7809], ["O", 0.6423, 0.3486, 0.9618], ["Ta", 0.0483, 0.8886, 0.8432], ["O", 0.9877, 0.988, 0.9609], ["Ta", 0.4213, 0.1367, 0.8709], ["O", 0.3173, 0.3128, 0.9133], ["Hf", 0.6162, 0.1461, 0.6897], ["O", 0.2588, 0.9502, 0.8481], ["O", 0.8064, 0.8503, 0.7173], ["O", 0.1528, 0.4301, 0.9016], ["O", 0.6703, 0.3213, 0.664], ["O", 0.1417, 0.8139, 0.6656], ["Ta", 0.01, 0.3115, 0.8062], ["O", 0.8377, 0.1729, 0.9635], ["O", 0.318, 0.2301, 0.8587], ["O", 0.0036, 0.8516, 0.7626], ["O", 0.8605, 0.7587, 0.8587], ["Hf", 0.427, 0.5918, 0.8205], ["O", 0.264, 0.0137, 0.7887], ["Ta", 0.1344, 0.0655, 0.773], ["O", 0.1045, 0.656, 0.7281], ["O", 0.151, 0.3412, 0.9629], ["O", 0.1668, 0.6847, 0.9112], ["O", 0.8377, 0.3215, 0.8218], ["Ta", 0.4589, 0.2977, 0.7422], ["Hf", 0.8653, 0.3966, 0.8692], ["Ta", 0.1798, 0.2687, 0.8803], ["O", 0.0643, 0.5445, 0.8582], ["O", 0.1745, 0.0579, 0.7271], ["O", 0.5418, 0.2777, 0.9012], ["O", 0.4274, 0.7395, 0.9043], ["O", 0.2985, 0.1419, 0.6631], ["Hf", 0.9834, 0.316, 0.9357], ["O", 0.2228, 0.4957, 0.7249], ["O", 0.3525, 0.1882, 0.9619], ["O", 0.023, 0.4699, 0.7765], ["O", 0.8387, 0.6609, 0.6647], ["Hf", 0.6949, 0.6515, 0.7006], ["O", 0.0191, 0.83, 0.9132], ["Hf", 0.3521, 0.8518, 0.9335], ["Hf", 0.6731, 0.3766, 0.8114], ["O", 0.1907, 0.3361, 0.6639], ["O", 0.2904, 0.2587, 0.7678], ["Ta", 0.9897, 0.6598, 0.9339], ["O", 0.8755, 0.5282, 0.9058], ["O", 0.507, 0.513, 0.9614], ["O", 0.3143, 0.4822, 0.8599], ["O", 0.4878, 0.9938, 0.6629], ["Hf", 0.5558, 0.6975, 0.9319], ["Ta", 0.2274, 0.5734, 0.7636], ["O", 0.665, 0.8275, 0.9648], ["O", 0.8026, 0.1431, 0.6631], ["Ta", 0.1703, 0.1574, 0.6926], ["O", 0.2201, 0.7452, 0.776], ["O", 0.8695, 0.6355, 0.7208], ["O", 0.3672, 0.6869, 0.9613], ["O", 0.3214, 0.6412, 0.6637], ["O", 0.4868, 0.1704, 0.718], ["O", 0.4906, 0.9916, 0.963], ["O", 0.5486, 0.2774, 0.7769], ["Ta", 0.9926, 0.6764, 0.7688], ["O", 0.9973, 0.5008, 0.9615], ["O", 0.5115, 0.5172, 0.6645], ["O", 0.9931, 0.5072, 0.6657], ["O", 0.1743, 0.8187, 0.9618], ["O", 0.8545, 0.6653, 0.9626], ["O", 0.3313, 0.3331, 0.7091], ["Ta", 0.4851, 0.3409, 0.9359], ["O", 0.0213, 0.1669, 0.9125], ["O", 0.3859, 0.9907, 0.9006]]}, "definitions": "The barrier for holes is the channel's valence edge less the insulator's, and that for electrons is the insulator's conduction edge less the channel's. By our own rule, the glass's valence edge passes over one filled level for every 20 anions, which in oxides usually puts it 0.2 to 0.7 eV under the highest, and with nitrogen can put it further. Its conduction edge passes over up to as many empty levels that are spread over fewer than ten atoms.", "run_times": ["r²SCAN and HSE06 on the channel's crystal (8 atoms): 8 s on 16 vCPUs (Intel Xeon).", "melt, quench and vibrations of the glass with PET-MAD, 6 runs (97 atoms): 1,628 to 2,008 s each on 4 vCPUs (AMD EPYC).", "r²SCAN relaxation of the glass in the DFT code, 6 runs (97 atoms): 129 to 604 s each on 16 vCPUs (AMD EPYC, Intel Xeon).", "levels of the glass in the DFT code, once with HSE06 and twice with dielectric-dependent PBE0, 6 runs (97 atoms): 219 to 440 s each on 16 vCPUs (AMD EPYC, Intel Xeon).", "melt and quench of the insulator on the channel with PET-MAD, 10 runs (267 atoms): 796 to 1,703 s each on 16 vCPUs (AMD EPYC, Intel Xeon).", "r²SCAN relaxation of the stack in the DFT code, 10 runs (363 atoms): 276 to 622 s each on 16 vCPUs (AMD EPYC, Intel Xeon)."]}